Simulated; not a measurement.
{"property": "XPS core-level shifts at a defect", "host": "monoclinic ZrO₂", "formula": "ZrO2", "space_group": "P2_1/c", "defect": "C on a site of O next to Sr on a site of Zr", "symbol": "C_O–Sr_Zr(0)", "charge": 0, "series": ["Core-level shifts of C in monoclinic ZrO₂", "Core-level shifts of Sr in monoclinic ZrO₂", "Core-level shifts of the host's atoms around a guest on a site of O next to Sr on a site of Zr in monoclinic ZrO₂"], "method": "Every value is calculated by DFT, and not measured, in the plane-wave PAW program VASP 6.6.1. The cell has 144 sites, on a lattice from r²SCAN in our DFT code, with one mean-value k-point, a cutoff of 410 eV and the PAW files C, O, Sr_sv and Zr_sv. The start is the lowest state of this charge in an earlier search of many sites, shapes and spins, in r²SCAN and HSE06. Its relaxation is in the meta-GGA r²SCAN, as a closed shell. That state's bonds, charges and core levels are used to choose at most three atoms, within 5.5 Å of the defect. On that structure, r²SCAN, the screened hybrid HSE06 and the GGA PBEsol give each one's binding energy as the difference of two total energies (ΔSCF), without and with a whole core hole. Its electron leaves the cell, the valence electrons relax, and the atoms and the other core electrons are held. The hole has no spin, and there is no spin–orbit coupling. Such an energy holds a constant of the PAW file, so only its shift is given, from a reference in the same supercell. Our own code aligns each cell with the perfect one by its far atoms' core levels, and takes out the potential of a charged defect's images, as Kumagai and Oba's point charges (Phys. Rev. B 89, 195205) in the crystal's calculated static permittivity. Bader charges are from critic2, with the smooth valence density summed in the whole density's basins, so they can differ from all-electron ones. The warm-ups start from neutral atoms' density, which in a charged cell draws a harmless warning from VASP's mixer (BRMIX).", "definitions": "A positive shift is to a higher binding energy. It's that between two peaks of one sample, with one Fermi level, in the limit of few defects. A defect that moves the Fermi level also moves all the peaks together, which isn't counted. A charged defect's own potential is counted, with no screening by free carriers or by a nearby defect of the other sign. The initial-state part is from the Kohn–Sham core level in the ground state, and the screening part is the rest, which is negative where the electrons screen the hole better than at the reference. The final state is the one that an SCF with a closed shell reached, and there are no satellites, widths or intensities. Few atoms lie beside a dilute defect, so a shift doesn't show that its peak could be seen. A small v is a vacancy.", "lab_check": "This method missed its lab check, whose mark was a mean miss of 25%. On 36 shifts of a host's atom with one or two known bonds changed, r²SCAN's mean miss was 0.63 eV, or 56% of the measured shifts' mean size (59% in HSE06 and 52% in PBEsol). Of the 34 that were measured at 0.3 eV or more, it gave 33 the right sign and 1 almost no shift, but it gave the smaller shift of Si–H in silicon the wrong sign. All are lines of O, C, Si, Ge or As, so no metal's line was checked, and none was measured at a lone defect in a bulk crystal. They are of the same bond at a surface, at an interface or in a film, where its strain, screening and charge differ. Our shift was too large in 13 of the 14 where our defect was charged (mostly O–H), and too small in 15 of the 22 where it was neutral. On 6 shifts between two forms of a guest, mostly in heavily doped or implanted samples, r²SCAN's mean miss was 2.55 eV (89%), with every sign right. Most of that miss is from two shifts in SiO₂ between forms of opposite charge, which it made about 2.5 times too large.", "known_error": "In our tests in r²SCAN, a cell about twice as large moved 35 shifts at 16 charged defects by a mean 0.02 eV (1.5% of their mean size) and at most 0.08, and 12 shifts at 6 neutral ones by a mean 0.04 eV (6%) and at most 0.15, at a deep defect in silicon. A cutoff of 600 eV with harder PAW files for the light elements moved 20 shifts by a mean 0.01 eV (0.7%). Like atoms' core levels in the perfect cells differ by up to 0.04 eV, and mostly by under 0.01, so a shift of under 0.1 eV means little. Searching 61 defects again, with three times the random moves, found a lower state at 7 of their 183 stable charges (4%).", "lines": [{"line": "C 1s", "atom": "C1", "which": "the defect's own C", "neighbours_in_r²SCAN": "2 O at 1.46 to 1.57 Å, 3 Zr at 2.18 to 2.45 Å and 1 Sr at 2.76 Å", "Bader_charge_in_r²SCAN_e": -0.1, "against": "the line of C_i(+4) in the same crystal", "note": "With the hole in the reference the lowest empty level lies only 0.03 eV in r²SCAN and 0.03 eV in PBEsol above the highest filled one, at this k-point. So some charge may have fallen towards that hole, or another final state may lie close by, and this shift is less sure.", "shift_eV": {"r²SCAN": -6.44, "HSE06": -6.77, "PBEsol": -5.79}, "agreement_between_methods": "The three methods agree on the sign. They span 0.98 eV, or 15% of their mean size.", "parts_in_r²SCAN_eV": {"initial_state": -5.42, "screening": -1.02}, "alignment_and_images_included_in_r²SCAN_eV": -0.75, "reference_sites_in_r²SCAN": [{"neighbours": "3 O at 1.28 to 1.29 Å and 3 Zr at 2.48 to 2.87 Å", "Bader_charge_e": 2.27}]}, {"line": "Sr 3d", "atom": "Sr2", "which": "the defect's own Sr", "neighbours_in_r²SCAN": "6 O at 2.29 to 2.56 Å and 1 C at 2.76 Å", "Bader_charge_in_r²SCAN_e": 1.59, "against": "the line of Sr_Zr(-2) in the same crystal", "shift_eV": {"r²SCAN": 1.1, "HSE06": 1.12, "PBEsol": 1.04}, "agreement_between_methods": "The three methods agree on the sign. They span 0.08 eV, or 7% of their mean size.", "parts_in_r²SCAN_eV": {"initial_state": 1.11, "screening": -0.01}, "alignment_and_images_included_in_r²SCAN_eV": 0.33, "reference_sites_in_r²SCAN": [{"neighbours": "7 O at 2.28 to 2.47 Å", "Bader_charge_e": 1.58}]}, {"line": "Zr 3d", "atom": "Zr6", "which": "the Zr whose bonds the defect changes most, or one of several such, which is on or near a site of its own, 2.2 Å from the nearest part of the defect", "neighbours_in_r²SCAN": "6 O at 1.96 to 2.33 Å and 1 C at 2.18 Å", "Bader_charge_in_r²SCAN_e": 2.47, "against": "the line of Zr in the perfect crystal", "shift_eV": {"r²SCAN": -0.87, "HSE06": -0.92, "PBEsol": -0.79}, "agreement_between_methods": "The three methods agree on the sign. They span 0.13 eV, or 15% of their mean size.", "parts_in_r²SCAN_eV": {"initial_state": -0.66, "screening": -0.21}, "alignment_and_images_included_in_r²SCAN_eV": -0.04, "reference_sites_in_r²SCAN": [{"neighbours": "7 O at 2.05 to 2.27 Å", "Bader_charge_e": 2.66}]}], "structure_in_r²SCAN": {"shape": "One C lies between the sites, with 2 O at 1.46 to 1.57 Å, 3 Zr at 2.18 to 2.45 Å and 1 Sr at 2.76 Å. One Sr lies on a 7-fold site of Zr, with 6 O at 2.29 to 2.56 Å and 1 C at 2.76 Å. A 3-fold site of O is empty, 1.29 Å from the C and 1.82 Å from the Sr. Those two atoms are 2.76 Å apart. The empty site of O is of kind 2 of 2, which has 3 Zr at 2.05 to 2.16 Å in the perfect crystal.", "largest_force_eV_per_Å": 0.02, "triplet_above_the_closed_shell_at_this_structure_and_k_point_eV": 3.01, "nearest_and_most_shifted_atoms": {"columns": "atom, x, y and z (Å from the defect's middle), Bader charge (e), and initial-state shift (eV; C 1s, O 1s, Sr 3d and Zr 3d) from its own site in the perfect crystal, or for one of the defect's own atoms from its reference", "rows": ["C1 1.285 -0.068 0.208 -0.10 -5.42", "Sr2 -1.417 -0.419 -0.247 +1.59 +1.11", "O3 1.732 -1.406 0.582 -1.25 +1.73", "O4 2.320 0.833 0.968 -1.22 +1.57", "Zr5 1.393 2.044 -0.767 +2.58 +0.24", "Zr6 0.758 -0.204 2.321 +2.47 -0.66", "O7 -0.402 -2.333 -1.001 -1.28 -0.55", "O8 -2.386 1.030 -1.804 -1.34 -0.43", "O9 -2.817 1.101 1.027 -1.34 -0.34", "O10 -0.922 -1.177 2.017 -1.29 -0.25", "Zr11 3.605 -0.602 -0.369 +2.61 +0.01", "O12 -3.260 -1.790 0.849 -1.35 -0.52", "O13 -2.803 -1.705 -1.971 -1.34 -0.49", "O14 -0.461 2.906 -0.832 -1.32 +0.24", "O15 0.533 1.303 -2.548 -1.32 +0.23", "O16 -0.279 1.491 2.620 -1.31 +0.13"]}, "references": {"C_i(+4)": "One C lies between the sites, with 3 O at 1.28 to 1.29 Å and 3 Zr at 2.48 to 2.87 Å.", "Sr_Zr(-2)": "One Sr lies on a 7-fold site of Zr, with 7 O at 2.28 to 2.47 Å."}, "primitive_cell_Å": ["5.1534 0.0000 -0.0098", "0.0000 5.2249 0.0000", "-0.8617 0.0000 5.2606"], "supercell_matrix": [[-1, -2, -1], [1, -2, 1], [-2, 1, 1]], "nearest_image_Å": 12.5}, "run_times": ["r²SCAN relaxation in VASP, with core levels and a triplet's single point, 3 runs (144 to 145 atoms): 816 to 2,247 s each on 16 vCPUs (AMD EPYC, Intel Xeon).", "r²SCAN relaxation of the perfect cell in VASP, with core levels and Bader charges (144 atoms): 405 s on 16 vCPUs (AMD EPYC).", "r²SCAN single point in VASP, and its Bader charges in critic2, 4 runs (144 to 145 atoms): 260 to 344 s each on 16 vCPUs (AMD EPYC, Intel Xeon).", "r²SCAN single points without a core hole and with each, in VASP, from a semilocal warm-up, 5 runs (144 to 145 atoms): 569 to 1,232 s each on 16 vCPUs (AMD EPYC, Intel Xeon).", "HSE06 single point without a core hole, in VASP, from a semilocal warm-up, 4 runs (144 to 145 atoms): 1,088 to 1,571 s each on 16 vCPUs (AMD EPYC, Intel Xeon).", "HSE06 single point with a core hole, in VASP, from a semilocal warm-up, 8 runs (144 to 145 atoms): 840 to 1,860 s each on 16 vCPUs (AMD EPYC, Intel Xeon).", "PBEsol single points without a core hole and with each, in VASP, from a semilocal warm-up, 5 runs (144 to 145 atoms): 239 to 524 s each on 16 vCPUs (AMD EPYC, Intel Xeon).", "PBEsol single point without a core hole, in VASP, from a semilocal warm-up (144 atoms): 140 s on 16 vCPUs (AMD EPYC)."]}